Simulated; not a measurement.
{"formula": "Ta2O5", "space_group": "Pbam", "property": "effective masses", "method": {"name": "r²SCAN without spin–orbit coupling or phonons, as the bare bands' conductivity masses, averaged over each edge's carriers at 300 K", "program": "The DFT code and BoltzTraP2 26.3.1", "known_error": "We have no test on bands as narrow as its holes', whose masses depend strongly on the functional, and whose real carriers often hop as small polarons, while in our tests the electrons' masses of 12 semiconductors were 8% off HSE06's."}, "notes": ["A carrier's mass is the harmonic mean over directions.", "The distance to the next band is the least at one k-point, among the states within 0.1 eV of the edge.", "Spin–orbit coupling on its heavy atoms can change the masses markedly.", "Coordinates of k are in the reciprocal axes of the conventional cell.", "The remaining notes are on the crystal's structure and ground state.", "In a wide-gap oxide of Ti, V, Nb, Ta, Mo or W, the gap in r²SCAN is typically 0 to 15% below the measured edge of absorption, by our tests."], "caution": "The crystal's structure or ground state is in some doubt; see the notes after the results.", "values": {"electron_mass_mₑ": 0.76, "electron_masses_by_direction_mₑ": {"along b": 0.47, "along a": 0.63, "along c": 5.1}, "electron_density_of_states_mass_mₑ": 1.1, "effective_density_of_conduction_states_at_300_K_per_cm3": 3.1e+19, "conduction_bottom_at": "zone-boundary point k = (0, 0, 0.5)", "distance_to_the_next_conduction_band_eV": 0.82, "hole_mass_mₑ": 5.7, "hole_masses_by_direction_mₑ": {"along c": 3.2, "along b": 5.5, "along a": 27}, "hole_density_of_states_mass_mₑ": 6.8, "effective_density_of_valence_states_at_300_K_per_cm3": 4.5e+20, "valence_top_at": "zone-boundary point k = (0, 0, 0.5)", "distance_to_the_next_valence_band_eV": 0.0}, "structure": {"cell": {"a": 5.603, "b": 12.125, "c": 3.563}, "sites": [["Ta", "4g", 0.1471, 0.1424, 0], ["O", "2a", 0, 0, 0], ["O", "4g", -0.1177, 0.2281, 0], ["O", "4h", 0.2364, 0.618, 0.5]], "relaxed_in": "r²SCAN", "starting_structure": "a calculated one from the Materials Project"}, "ground_state": {"method": "r²SCAN", "program": "dft", "energy_above_hull_meV_per_atom": 114, "magnetic_order": "none"}, "notes_on_the_results": {"notes": ["The remaining notes are on the crystal's structure and ground state.", "The crystal's relaxation moved far from the starting structure.", "The crystal lies 114 meV per atom above another structure of this formula, one built by analogy with a form of Nb₂O₅, in space group C2/c.", "Another structure of this formula, one from the Materials Project in space group C2/m, lies 101 meV per atom below the crystal."]}, "run_times": {"this_property": ["r²SCAN single point with band energies, 3 runs (14 atoms, 48 k-points): from 11 s (bands at 1 k-point) to 19 s (bands at 57 k-points) on 4 vCPUs (AMD EPYC), summing to 48 s.", "r²SCAN single point with band energies, 4 runs (14 atoms, 48 k-points): from 12 s (bands at 252 k-points) to 20 s (bands at 320 k-points) on 16 vCPUs (AMD EPYC), summing to 60 s.", "BoltzTraP2, band interpolation and Boltzmann transport (14 atoms, 6 bands, 595 irreducible k-points): 15 s on 4 vCPUs (Intel Xeon).", "Together these used 20 vCPU-minutes."]}}